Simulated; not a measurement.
{"formula": "CaPtGeO6", "space_group": "P-31c", "property": "Bader charges", "method": {"name": "r²SCAN, with Bader's analysis of the density", "program": "our DFT code", "known_error": "In our tests on over 100 crystals, our DFT code's and VASP's mean charges of an element differed by 0.01 e in the median, and by about 0.3 e at most, in perchlorates, where our DFT code's match a calculation with all the electrons."}, "notes": ["A Bader charge is not an oxidation state: in a salt it's usually smaller, and in an alloy it also counts how the atoms share the space.", "Our own script averages the atoms' charges, and gives any maximum of the density on a bond between two like atoms of a non-metal or metalloid to those atoms.", "The values leave out spin–orbit coupling.", "The remaining notes are on the crystal's structure and ground state.", "With spin–orbit coupling a gap in r²SCAN is usually too narrow, so it needn't be nearer the real one than the gap without.", "The magnetic orders were compared without spin–orbit coupling, which is strong on Pt, and can change which is lowest.", "r²SCAN can choose the wrong magnetic order, or give one to a crystal that really has none."], "caution": "The crystal's structure or ground state is in some doubt; see the notes after the results.", "structure": {"cell": {"a": 5.067, "c": 10.054}, "sites": [["Ca", "2b", 0, 0, 0], ["Pt", "2c", "1/3", "2/3", 0.25], ["Ge", "2d", "2/3", "1/3", 0.25], ["O", "12i", 0.0089, 0.3682, 0.6469]], "relaxed_in": "r²SCAN", "starting_structure": "a calculated one from the Alexandria database"}, "values": {"mean_charges_e": {"Ca": 1.67, "Pt": 1.94, "Ge": 2.52, "O": -1.02}, "mean_basin_volumes_Å3": {"Ca": 12.2, "Pt": 11.6, "Ge": 6.1, "O": 13.7}}, "ground_state": {"method": "r²SCAN", "program": "our DFT code", "energy_above_hull_meV_per_atom": 99, "magnetic_order": "antiferromagnetic"}, "notes_on_the_results": {"notes": ["The remaining notes are on the crystal's structure and ground state.", "Without a U, the gap in r²SCAN of a compound with moments on an open d shell can be several times too narrow.", "By the formula's charges, its Pt has four 5d electrons, and in an octahedron spin–orbit coupling usually leaves such an ion with no moment (J = 0). So the real crystal may well have no moments on Pt, and no order of them. In our tests K₂OsBr₆ and Ba₂YIrO₆ kept their moments even with the coupling, though both are really non-magnetic (Warzanowski et al., doi:10.1103/PhysRevB.108.125120, 2023; and Hammerath et al., arXiv:1707.06027, 2017)."]}, "run_times": {"this_property": ["Our DFT code, r²SCAN single point with Bader charges (18 atoms, 256 k-points, spin-polarised): 32 s on 16 vCPUs (AMD EPYC)."]}}